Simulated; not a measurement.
{"formula": "CsV3F9", "space_group": "P6/mmm", "property": "magnetic ordering temperature, exchange couplings and magnons", "method": {"name": "r²SCAN linear response, with a classical Monte Carlo", "program": "The DFT code and UppASD 6.0.2"}, "notes": ["The spins are turned slightly, with all the electrons free to relax, and the energy is mapped on E = −Σ J e·e over pairs of unit vectors, so a positive J favours parallel spins.", "The response leaves out the U with which the crystal was relaxed.", "The Curie–Weiss temperature is much rougher than an ordering temperature, and can have the wrong sign where couplings compete.", "A coupling's neighbours are the number of such pairs that an atom of its first site has, on average.", "The remaining notes are on the crystal's structure and ground state.", "r²SCAN+U can choose the wrong magnetic order, or give one to a crystal that really has none."], "caution": "Some of these results are doubtful; see the notes after them.", "structure": {"cell": {"a": 7.543, "c": 3.92}, "sites": [["Cs", "1a", 0, 0, 0], ["V", "3g", 0.5, 0, 0.5], ["F", "3f", 0.5, 0, 0], ["F", "6m", 0.2031, 0.4062, 0.5]], "relaxed_in": "r²SCAN+U (U = 1 eV on V)", "starting_structure": "a calculated one from the Alexandria database"}, "values": {"curie_temperature_K": 122, "mean_field_temperature_K": 178, "curie_weiss_temperature_K": 178, "model_keeps_the_order": true, "magnon_bandwidth_meV": 64, "spin_wave_stiffness_meV_Å2": 90, "exchange_stiffness_pJ_per_m": 1.3, "mean_spins_with_what_they_induce_μB": {"V": 2.33}, "chief_couplings": [{"pair": "V–V", "distance_Å": 3.77, "neighbours": 4, "J_meV": 8.5}, {"pair": "V–V", "distance_Å": 3.92, "neighbours": 2, "J_meV": 6.4}, {"pair": "V–V", "distance_Å": 7.84, "neighbours": 2, "J_meV": 0.36}]}, "ground_state": {"method": "r²SCAN+U", "program": "dft", "energy_above_hull_meV_per_atom": 0, "magnetic_order": "ferromagnetic"}, "notes_on_the_results": {"notes": ["An oxide or a halide without a gap is often a false metal, whose couplings can be far from the real crystal's.", "In this calculation it is a metal.", "All of one atom's couplings add up to: V +46.0 meV. The model fades them out between 12 and 24 Å, and each sum is of the faded ones, though the chief couplings are given whole.", "In the model this order is stable against every small turn, so no spiral, canting or other order lies lower.", "The magnons are from linear spin-wave theory without anisotropy. The higher magnons would be broadened by the electrons' spin flips.", "The response is on a k-mesh of 637 points, with a smearing of 0.1 eV.", "A metal's distant couplings converge slowly. In our test on 142 metals of up to 16 atoms, by the force theorem, a k-mesh 1.5 times as fine, with the couplings faded out by 36 Å, changed the mean-field temperature by a median 1%. It changed those stiffnesses and magnon speeds that we would give as values by a median 3%, and one in ten by over 14%, and it reversed the order's stability against small turns in 9 of the metals.", "The remaining notes are on the crystal's structure and ground state.", "The crystal comes out as a metal with its U, which suits insulators: a U favours moments, and an order of charges or orbitals that would open a gap can be missed."]}, "run_times": {"this_property": ["r²SCAN single point (13 atoms, 112 k-points, spin-polarised, light settings): 25 s on 4 vCPUs (Intel Xeon).", "r²SCAN single point with exchange couplings (13 atoms, 637 k-points, spin-polarised): 18 min on 4 vCPUs (Intel Xeon).", "UppASD, classical Heisenberg Monte Carlo temperature scan with the model's ground state and spin waves (3 spins and 1,374 couplings per cell, supercells of some thousands of spins): 2.2 min on 2 vCPUs (Intel Xeon).", "Together these used 78 vCPU-minutes."]}}